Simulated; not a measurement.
{"formula": "Mg2Co2Ga", "space_group": "Immm", "property": "Bader charges", "method": {"name": "r²SCAN, with Bader's analysis of the density", "program": "our DFT code", "known_error": "In our tests on over 100 crystals, our DFT code's and VASP's mean charges of an element differed by 0.01 e in the median, and by about 0.3 e at most, in perchlorates, where our DFT code's match a calculation with all the electrons."}, "notes": ["A Bader charge is not an oxidation state: in a salt it's usually smaller, and in an alloy it also counts how the atoms share the space.", "Our own script averages the atoms' charges, and gives any maximum of the density on a bond between two like atoms of a non-metal or metalloid to those atoms.", "Electrons between the atoms, as in an electride, count as an atom's unless the density has a maximum there.", "The remaining notes are on the crystal's structure and ground state.", "r²SCAN puts the magnetic metals Cr, Fe and Co too low in energy beside many of their compounds, so one that has been made can seem unstable, most of all where that element is among its competing phases.", "r²SCAN can give a metal moments that are too large, or that the real one lacks, and can choose the wrong order."], "caution": "The crystal's structure or ground state is in some doubt; see the notes after the results.", "structure": {"cell": {"a": 4.058, "b": 4.886, "c": 7.768}, "sites": [["Mg", "4i", 0, 0, 0.3073], ["Co", "4g", 0, 0.2594, 0], ["Ga", "2b", 0, 0.5, 0.5]], "relaxed_in": "r²SCAN", "starting_structure": "a calculated one from the Alexandria database"}, "values": {"mean_charges_e": {"Mg": 1.55, "Co": -1.27, "Ga": -0.56}, "mean_basin_volumes_Å3": {"Mg": 6.3, "Co": 22.1, "Ga": 20.3}}, "ground_state": {"method": "r²SCAN", "program": "our DFT code", "energy_above_hull_meV_per_atom": 136, "magnetic_order": "antiferromagnetic"}, "notes_on_the_results": {"notes": ["The remaining notes are on the crystal's structure and ground state.", "Another structure of this formula, one from OQMD in space group P4/mbm, lies 59 meV per atom below the crystal.", "Against the structure on which the magnetic orders were first compared, the lowest one's relaxation strains the crystal by up to 3.5% and shifts atoms by up to 0.05 Å."]}, "run_times": {"this_property": ["Our DFT code, r²SCAN single point with Bader charges (10 atoms, 560 k-points, spin-polarised): 39 s on 16 vCPUs (Intel Xeon)."]}}